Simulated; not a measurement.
{"material": "amorphous B₆₄Al₂₀Mg₁₆ oxide", "family": "silicate glasses and oxynitrides", "design": {"base": "B", "second": "Al", "second_percent": 20, "third": "Mg", "third_percent": 16, "fourth": null, "fourth_percent": 0, "nitrogen": 0}, "nominal_atomic_percent": {"Al": 8.26, "B": 26.45, "Mg": 6.61, "O": 58.68}, "method": "The learned potential PET-MAD-S 1.6 cooled 6 melts of about 99 atoms (starting temperature 3000 to 3800 K) at 84 to 110 K/ps, with its pressure corrected to DFT's, to 45% of their starting temperature, and then to 300 K in a few ps. r²SCAN+rVV10 then relaxed each glass's atoms and volume at 0 K. Springs kept the hot anions from pairing. So fast a quench leaves more disorder than a real glass has, and the composition may really crystallise or unmix. VASP then calculated the cells in r²SCAN+rVV10 at one k-point, without spin. A cell counts as relaxed if no force is over 0.15 eV/Å. A learned potential proposes how the ions follow a strain or a field, and directions in which it slides are pinned. That can leave one cell's modulus a fifth too high. The moduli are Voigt's averages, an upper bound. Neighbours are counted within 1.32 times the cation's usual distance to its three nearest anions, and their means are over the cations. The mean bond length averages each kind of bond's median. The formation energy is from the elements' crystals and molecules, whose runs had their own cutoff and k-meshes, with no correction. The electrons' responses are plain r²SCAN's. The spectrum is of independent electrons on a finer mesh, with the empty bands raised by HSE06's shift. Tauc's line is fitted where α is 30,000 to 200,000 per cm, and no gap is given where it ends well below the cells' lowest transitions. The index is at 633 nm, from ε∞ in a finite field, with that spectrum's dispersion.", "check_against_measurements": {"summary": "Against measurements on dense films and bulk glasses of oxides and oxynitrides, this method's mean error, and its root-mean-square error in a change, were: density 1% low and 5% (45 cases); Young's modulus 18% low and 21% (29 cases); index 1% high and 3% (34 cases); dielectric constant κ 3% low and 37% (76 cases); Tauc gap 13% low and 23% (31 cases, and 1 with no value). Over amorphous materials of all sorts, they were 1% high and 2% for 50 bond lengths, and 1% high and 13% for 53 coordination numbers. No formation energy or thermal conductivity was compared.", "properties": {"density": {"bar": "met", "least_change_taken_as_resolved": "12%"}, "Young's modulus": {"bar": "missed, with an error in a change of 21% (23% among films), against a bar of 11% and 64% for predicting no change", "least_change_taken_as_resolved": "26%"}, "refractive index": {"bar": "missed, with an error in a change of 4.1% among films, against a bar of 3.5% and 19% for predicting no change", "least_change_taken_as_resolved": "7%"}, "dielectric constant κ": {"bar": "missed, with an error in a change of 37% (45% among films), against a bar of 15% and 90% for predicting no change", "least_change_taken_as_resolved": "57%"}, "Tauc gap": {"bar": "missed, with an error in a change of 23%, against a bar of 9% and 39% for predicting no change", "least_change_taken_as_resolved": "26%"}, "mean bond length": {"bar": "missed, with an error in a change of 2.7% among films, against a bar of 2% and 22% for predicting no change", "least_change_taken_as_resolved": "4%"}, "mean coordination number": {"bar": "missed, with an error in a change of 13% (15% among films), against a bar of 10% and 69% for predicting no change", "least_change_taken_as_resolved": "17%"}}}, "density_g_per_cm3": {"mean": 2.281, "standard_error": 0.042, "cells": 6}, "youngs_modulus_gpa": {"mean": 59.205, "standard_error": 4.035, "cells": 5}, "refractive_index": {"mean": 1.525, "standard_error": 0.013, "cells": 4}, "static_dielectric_constant": {"mean": 4.99, "standard_error": 0.173, "cells": 4}, "tauc_gap_ev": {"mean": 7.079, "standard_error": 0.16, "cells": 4}, "mean_coordination": {"mean": 3.637, "standard_error": 0.027, "cells": 6}, "mean_bond_length_angstrom": {"mean": 1.621, "standard_error": 0.004, "cells": 6}, "formation_energy_ev_per_atom": {"mean": -2.734, "standard_error": 0.005, "cells": 6}, "reuss_lower_bound_on_youngs_modulus_gpa": 51.089, "neighbours": {"Al": {"O": {"number": 4.327, "median_distance_angstrom": 1.778}}, "B": {"O": {"number": 3.064, "median_distance_angstrom": 1.375}}, "Mg": {"O": {"number": 5.077, "median_distance_angstrom": 2.051}}, "O": {"Al": {"number": 0.609, "median_distance_angstrom": 1.778}, "B": {"number": 1.382, "median_distance_angstrom": 1.375}, "Mg": {"number": 0.569, "median_distance_angstrom": 2.051}}}, "spectrum": {"note": "Near and below the gap it includes the defect states that so fast a quench leaves.", "photon_energy_ev": [6.1, 6.6, 7.1, 7.6, 8.1, 8.6, 9.1, 9.6, 10.1], "epsilon_2": [0.001, 0.01, 0.046, 0.13, 0.262, 0.522, 1.006, 1.532, 2.045]}, "notes_on_the_results": {"remarks": ["Cell 3 gave no elastic constants. They came out unstable, which this method's noise can cause.", "HSE06's highest filled and lowest empty levels at Γ, which may be a defect's, lie 6.32, 6.20, 5.95, 6.25 eV apart in the cells. It puts the six levels on each side of the gap 1.15 eV further apart, on average, than r²SCAN does.", "Tauc's line is fitted to the cells' mean r²SCAN spectrum of independent electrons, raised by that much, where α is 30,000 to 200,000 cm⁻¹. α first reaches 10,000 cm⁻¹ at 7.15 eV and 100,000 cm⁻¹ at 8.50 eV.", "The cells' own indices are 1.490, 1.548, 1.522, 1.540, and those cells' mean density is 2.248 g/cm³."]}, "run_times": ["melt and quench on the learned potential PET-MAD-S 1.6 (with VASP's single points, to correct its pressure), 6 runs (97 to 102 atoms): 4,592 to 4,850 s each on 4 vCPUs (AMD EPYC).", "r²SCAN+rVV10 relaxation in VASP, 6 runs (97 to 102 atoms): 261 to 465 s each on 16 vCPUs (AMD EPYC).", "r²SCAN response to a field in VASP, 4 runs (97 to 102 atoms): 916 to 1,209 s each on 16 vCPUs (AMD EPYC).", "r²SCAN+rVV10 force constants in VASP, 4 runs (97 to 102 atoms): 454 to 2,286 s each on 16 vCPUs (AMD EPYC, Intel Xeon).", "r²SCAN+rVV10 elastic constants in VASP, 5 runs (97 to 102 atoms): 684 to 1,488 s each on 16 vCPUs (AMD EPYC, Intel Xeon).", "HSE06 levels in VASP, 4 runs (97 to 102 atoms): 78 to 155 s each on 16 vCPUs (AMD EPYC, Intel Xeon).", "r²SCAN optical spectrum in VASP, 4 runs (97 to 102 atoms): 231 to 374 s each on 16 vCPUs (AMD EPYC).", "r²SCAN response to a field in VASP (again, by damped steps, as the Born charges had missed their sum rule) (97 atoms): 844 s on 16 vCPUs (Intel Xeon).", "r²SCAN+rVV10 elastic constants in VASP, with no result: 898 s on 16 vCPUs (Intel Xeon)."]}